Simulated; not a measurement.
{"material": "amorphous Hf₈₃Ti₉Zr₈ oxide", "nominal_atomic_percent": {"Hf": 27.67, "O": 66.67, "Ti": 3.0, "Zr": 2.67}, "how_its_cells_were_made": "The learned potential PET-MAD-S 1.6 cooled 6 melts of about 100 atoms (starting temperature 4100 to 4400 K) at 90 to 290 K/ps, with its pressure corrected to DFT's, to 45% of their starting temperature, and then to 300 K in a few ps. VASP, in r²SCAN+rVV10 without spin, then relaxed each glass's atoms and volume at 0 K. Springs kept the hot anions from pairing. So fast a quench leaves more disorder than a real glass has, and the composition may really crystallise or unmix.", "cell": "Number 3 of 6. One cell's values scatter about the glass's.", "atoms_in_the_cell": {"Hf": 27, "O": 66, "Ti": 3, "Zr": 3}, "structure": {"method": "A learned potential's quench, last relaxed in r²SCAN+rVV10 by our DFT code.", "cubic_cell_side_angstrom": 10.69, "positions_angstrom": {"Hf": [[9.15, 4.09, 1.11], [4.11, 5.61, 8.21], [8.72, 6.6, 3.9], [0.86, 2.33, 9.58], [5.54, 8.93, 3.26], [6.11, 5.11, 5.61], [0.56, 5.94, 6.53], [2.18, 0.52, 3.79], [4.1, 0.5, 0.97], [3.48, 8.62, 5.54], [10.49, 1.31, 6.43], [7.6, 0.64, 2.18], [6.51, 7.77, 7.03], [8.26, 5.29, 8.44], [7.58, 10.47, 5.32], [2.93, 7.06, 2.17], [8.27, 2.93, 4.36], [4.82, 0.17, 7.92], [2.02, 10.14, 8.88], [7.37, 2.11, 7.61], [6.26, 5.58, 2.08], [2.79, 3.95, 1.63], [0.54, 9.56, 1.29], [2.75, 2.65, 6.8], [5.36, 8.23, 10.38], [9.76, 8.8, 7.52], [5.89, 3.07, 10.35]], "O": [[4.33, 5.32, 1.57], [2.26, 2.62, 3.17], [0.48, 10.31, 7.59], [6.44, 6.57, 0.19], [0.6, 0.41, 10.24], [7.39, 4.7, 3.87], [1.49, 8.3, 2.58], [5.72, 8.91, 8.46], [4.38, 8.39, 1.49], [6.53, 0.41, 6.93], [5.7, 9.03, 5.42], [10.31, 2.7, 4.7], [4.35, 2.47, 0.99], [10.24, 7.63, 5.74], [9.19, 9.43, 9.38], [7.46, 9.7, 3.47], [4.2, 1.43, 6.48], [0.35, 7.36, 8.17], [1.72, 9.48, 5.08], [8.57, 5.96, 1.94], [1.78, 4.34, 5.59], [7.09, 9.01, 0.36], [9.81, 2.65, 10.5], [6.65, 7.23, 3.15], [4.14, 10.24, 9.93], [2.31, 5.32, 3.32], [3.72, 7.09, 9.53], [5.63, 10.68, 2.05], [7.45, 3.55, 9.05], [9.69, 4.9, 7.22], [2.04, 5.46, 8.22], [7.52, 6.57, 5.63], [4.66, 6.84, 6.37], [7.02, 3.98, 1.07], [1.94, 5.87, 0.79], [2.36, 0.14, 1.69], [1.88, 8.8, 10.37], [7.09, 3.51, 6.2], [1.7, 1.43, 5.58], [9.64, 8.19, 3.19], [3.88, 10.1, 4.01], [4.09, 4.34, 6.48], [5.74, 1.66, 8.91], [6.27, 5.74, 7.77], [7.28, 1.31, 0.27], [2.68, 1.36, 8.63], [8.66, 2.48, 2.43], [9.74, 10.22, 5.45], [3.27, 9.5, 7.41], [7.0, 1.42, 4.01], [0.37, 10.56, 3.21], [10.44, 7.84, 0.42], [2.0, 3.36, 10.65], [10.28, 5.37, 4.5], [8.18, 7.32, 8.53], [4.59, 4.19, 9.41], [8.0, 9.02, 6.65], [9.32, 10.49, 1.32], [0.77, 2.71, 7.61], [0.23, 4.1, 2.14], [2.23, 6.92, 5.73], [3.94, 7.42, 3.89], [9.19, 5.46, 10.18], [4.86, 5.0, 4.09], [8.53, 1.58, 5.93], [9.17, 1.35, 8.23]], "Ti": [[0.06, 9.02, 4.36], [3.27, 5.53, 4.96], [0.73, 3.96, 3.89]], "Zr": [[9.01, 0.57, 10.15], [8.52, 7.6, 10.67], [1.53, 6.85, 9.82]]}}, "density": {"method": "The volume that VASP's r²SCAN+rVV10 gave after the learned potential's quench.", "known_error": "It was 4% from the measured density (root mean square) in 45 oxide glasses and dense films.", "g_per_cm3": 8.55}, "thermal_conductivity": {"method": "Calculated by the harmonic theory of Allen and Feldman, in r²SCAN+rVV10 without spin, by our plane-wave PAW DFT code. That relaxed the cell's atoms again at its volume, to 0.003 eV/Å, and found its force constants by perturbation theory, at 500 eV and Γ. They were interpolated to 4×4×4 wavevectors, with the long-ranged forces of the Born charges. A mode's diffusivity sums its couplings to the others by the heat flux, and we gave that sum's delta function a Gaussian's standard deviation of 1.1 meV, which is four spacings of the lower half of the modes. The modes have Bose–Einstein statistics, and the structure is frozen at every temperature. Anharmonicity, the long free paths of sound waves, any electrons' heat and a film's interfaces are left out.", "known_error": "It usually reads low, and it failed its check on films. For about 55 bulk oxide glasses at room temperature, it gave a median 0.8 of the measured value, and 0.65 to 1.1 for eight in ten. About a quarter of those were measured as diffusivities, which we multiplied by our own heat capacities. For 19 oxide and nitride films the median was 0.8 too, but that range was 0.5 to 1.6, and it predicted the changes between one laboratory's films no better than assuming none. In–Zn and In–Ga–Zn oxides read 0.45 to 0.75, and no oxide of Hf or Zr could be checked. Other temperatures are nearly unchecked, and the cold values can be much lower still, as Si₃N₄'s was at 100 K.", "at_300_k_w_per_m_k": 0.838, "along_x_y_and_z_at_300_k_w_per_m_k": [0.862, 0.803, 0.849], "by_temperature_w_per_m_k": {"100 K": 0.402, "150 K": 0.561, "200 K": 0.683, "250 K": 0.773, "300 K": 0.838, "400 K": 0.92, "500 K": 0.965, "600 K": 0.993}}, "dielectric_response": {"method": "Perturbation theory in r²SCAN+rVV10 by our DFT code, on a shifted 2×2×2 mesh, with the ions' part from the harmonic modes at Γ. One soft mode can dominate that part in a cell.", "known_error": "These weren't themselves checked against measurements. In 356 oxide cells both constants were a median 2% above those of a method in VASP, whose static constant erred by about 25% against measured oxides. That one was 1.6 to 1.8 times too high for five of nine films with much La or Zr, and only 0.4 to 0.6 of the four highest measured constants, those of Nb₂O₅, SrTa₂O₆, LaLuO₃ and a bismuth borate.", "electronic_dielectric_constant": 4.49, "static_dielectric_constant": 23.5, "mean_born_charges_e": {"Hf": 5.05, "O": -2.52, "Ti": 4.88, "Zr": 5.1}}, "notes_on_the_results": {"remarks": ["3 of the 6 melts showed Bragg peaks at first, and ended amorphous only when cooled again, faster."]}, "run_times": ["r²SCAN+rVV10 relaxation, perturbation theory with a field and Allen–Feldman sums in our DFT code (99 atoms): 720 s on 16 vCPUs (AMD EPYC)."]}